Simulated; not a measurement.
{"series": "NH₃ splitting across Hf–O in amorphous films", "what_changes": "the film", "about": "These values are gathered from the members' own records, and the series may have further members that aren't given here. A pair of members is compared in the methods that have both. The methods disagree on it if two put it in opposite orders, each by more than any stated margin, and it's otherwise too close to tell if one is within that margin. Signs are counted likewise. A percentage is null where the mean size is within the margin. Agreement between methods doesn't show that they're right.", "quantities": [{"quantity": "the lowest top over the free gas, in eV", "methods_and_checks": ["Plane-wave PAW DFT in VASP 6.6.1, at Γ, in periodic amorphous cells with no surface, which a learned potential quenched or annealed and DFT relaxed. The learned potential PET-MAD searched the bonds, and r²SCAN+rVV10 repeated a few. The other methods are single points at its structures. A molecule H–Y splits across a bond M–X, to give M–Y and X–H. It reacts, with no second one to help it, and energies have no zero-point term. A top is a path's highest saddle, and its barrier counts from the lowest minimum found before it, inside the film. A lowest value is among the few bonds that DFT repeated, and a typical one is a mean over about three near the potential's median. Energies over the free gas include the strain of making room in a cell of fixed volume, which a surface would spare, and which can outweigh the bonds' own energies in a dense film or for a large molecule. At a metal, Y usually ends among several cations, of which M is only one and needn't be the nearest, so a film's different bonds can give much the same products. In a silicate X may have no second Si, so that the reaction there cuts no bridge between two Si. These reactions missed our thin check against measurements: the lowest energies of reaction were about 1.1 eV (530%) too low, the measured ones lay between our lowest and typical ones, and one of three orders was wrong. In small molecules all four functionals put such tops about 0.2 eV (15%) under CCSD(T)'s, so their agreement doesn't bound the error. A typical value is also unsure by about 0.2 eV (11 to 27%), from the choice of bonds. In films with a metal, a harder search moved values by up to 0.4 eV (about half their size), and a large molecule's typical ones by far more."], "members": [{"member": "amorphous HfAl₂O₅", "note": "Of the 6 bonds studied, the molecule splits at another bond first at 1. The path's own end is only 0.17 eV under its top, so the way on to the products' lowest form may pass higher.", "r²SCAN+rVV10": -0.13, "r²SCAN": 0.24, "rev-vdW-DF2": 0.03, "PBE0-D3(BJ)": -0.06}, {"member": "amorphous HfO₂", "note": "M and X stay bonded.", "r²SCAN+rVV10": 0.02, "r²SCAN": 0.39, "rev-vdW-DF2": 0.26, "PBE0-D3(BJ)": 0.0}, {"member": "amorphous HfSiO₄", "note": "M and X stay bonded.", "r²SCAN+rVV10": -0.29, "r²SCAN": 0.01, "rev-vdW-DF2": -0.14, "PBE0-D3(BJ)": -0.23}, {"member": "amorphous Hf₂Si₂O₅N₂", "note": "With the gas taken from the path's start, the film relaxes to a form 0.82 eV over its first, so energies over the bare film may be too high by as much, and the barrier off by as much.", "r²SCAN+rVV10": -0.35, "r²SCAN": 0.0, "rev-vdW-DF2": -0.17, "PBE0-D3(BJ)": -0.31}, {"member": "amorphous La₂Hf₂O₇", "note": "None is given, as at a bond that DFT didn't try or didn't finish the potential puts the path 0.4 eV or more under DFT's lowest."}], "agreement": {"margin": 0.1, "all methods": {"on_each_member's_sign": {"agree": 0, "disagree": 1, "too_close_to_tell": 3}, "on_each_pair's_order": {"agree": 4, "disagree": 0, "too_close_to_tell": 2}}, "r²SCAN against r²SCAN+rVV10": {"on_each_member's_sign": {"agree": 0, "disagree": 1, "too_close_to_tell": 3}, "on_each_pair's_order": {"agree": 5, "disagree": 0, "too_close_to_tell": 1}, "mean_difference": 0.347, "mean_absolute_difference_as_percent_of_the_mean_size": 175.9, "mean_absolute_difference_in_changes_between_members_as_percent_of_their_mean_size": 18.1}, "rev-vdW-DF2 against r²SCAN+rVV10": {"on_each_member's_sign": {"agree": 2, "disagree": 0, "too_close_to_tell": 2}, "on_each_pair's_order": {"agree": 5, "disagree": 0, "too_close_to_tell": 1}, "mean_difference": 0.182, "mean_absolute_difference_as_percent_of_the_mean_size": 92.4, "mean_absolute_difference_in_changes_between_members_as_percent_of_their_mean_size": 22.8}, "PBE0-D3(BJ) against r²SCAN+rVV10": {"on_each_member's_sign": {"agree": 2, "disagree": 0, "too_close_to_tell": 2}, "on_each_pair's_order": {"agree": 4, "disagree": 0, "too_close_to_tell": 2}, "mean_difference": 0.0375, "mean_absolute_difference_as_percent_of_the_mean_size": 24.1, "mean_absolute_difference_in_changes_between_members_as_percent_of_their_mean_size": 22.8}}}, {"quantity": "the barrier at the bond with the lowest top, in eV", "methods_and_checks": ["Plane-wave PAW DFT in VASP 6.6.1, at Γ, in periodic amorphous cells with no surface, which a learned potential quenched or annealed and DFT relaxed. The learned potential PET-MAD searched the bonds, and r²SCAN+rVV10 repeated a few. The other methods are single points at its structures. A molecule H–Y splits across a bond M–X, to give M–Y and X–H. It reacts, with no second one to help it, and energies have no zero-point term. A top is a path's highest saddle, and its barrier counts from the lowest minimum found before it, inside the film. A lowest value is among the few bonds that DFT repeated, and a typical one is a mean over about three near the potential's median. Energies over the free gas include the strain of making room in a cell of fixed volume, which a surface would spare, and which can outweigh the bonds' own energies in a dense film or for a large molecule. At a metal, Y usually ends among several cations, of which M is only one and needn't be the nearest, so a film's different bonds can give much the same products. In a silicate X may have no second Si, so that the reaction there cuts no bridge between two Si. These reactions missed our thin check against measurements: the lowest energies of reaction were about 1.1 eV (530%) too low, the measured ones lay between our lowest and typical ones, and one of three orders was wrong. In small molecules all four functionals put such tops about 0.2 eV (15%) under CCSD(T)'s, so their agreement doesn't bound the error. A typical value is also unsure by about 0.2 eV (11 to 27%), from the choice of bonds. In films with a metal, a harder search moved values by up to 0.4 eV (about half their size), and a large molecule's typical ones by far more."], "members": [{"member": "amorphous HfAl₂O₅", "note": "Of the 6 bonds studied, the molecule splits at another bond first at 1. The path's own end is only 0.17 eV under its top, so the way on to the products' lowest form may pass higher.", "r²SCAN+rVV10": 0.47, "r²SCAN": 0.47, "rev-vdW-DF2": 0.48, "PBE0-D3(BJ)": 0.48}, {"member": "amorphous HfO₂", "note": "M and X stay bonded.", "r²SCAN+rVV10": 0.71, "r²SCAN": 0.72, "rev-vdW-DF2": 0.72, "PBE0-D3(BJ)": 0.71}, {"member": "amorphous HfSiO₄", "note": "M and X stay bonded.", "r²SCAN+rVV10": 0.43, "r²SCAN": 0.43, "rev-vdW-DF2": 0.46, "PBE0-D3(BJ)": 0.47}, {"member": "amorphous Hf₂Si₂O₅N₂", "note": "With the gas taken from the path's start, the film relaxes to a form 0.82 eV over its first, so energies over the bare film may be too high by as much, and the barrier off by as much.", "r²SCAN+rVV10": 0.31, "r²SCAN": 0.32, "rev-vdW-DF2": 0.3, "PBE0-D3(BJ)": 0.35}, {"member": "amorphous La₂Hf₂O₇", "note": "None is given, as at a bond that DFT didn't try or didn't finish the potential puts the path 0.4 eV or more under DFT's lowest."}], "agreement": {"margin": 0.1, "all methods": {"on_each_member's_sign": {"agree": 4, "disagree": 0}, "on_each_pair's_order": {"agree": 5, "disagree": 0, "too_close_to_tell": 1}}, "r²SCAN against r²SCAN+rVV10": {"on_each_member's_sign": {"agree": 4, "disagree": 0}, "on_each_pair's_order": {"agree": 5, "disagree": 0, "too_close_to_tell": 1}, "mean_difference": 0.005, "mean_absolute_difference_as_percent_of_the_mean_size": 1.0, "mean_absolute_difference_in_changes_between_members_as_percent_of_their_mean_size": 3.2}, "rev-vdW-DF2 against r²SCAN+rVV10": {"on_each_member's_sign": {"agree": 4, "disagree": 0}, "on_each_pair's_order": {"agree": 5, "disagree": 0, "too_close_to_tell": 1}, "mean_difference": 0.01, "mean_absolute_difference_as_percent_of_the_mean_size": 3.1, "mean_absolute_difference_in_changes_between_members_as_percent_of_their_mean_size": 9.7}, "PBE0-D3(BJ) against r²SCAN+rVV10": {"on_each_member's_sign": {"agree": 4, "disagree": 0}, "on_each_pair's_order": {"agree": 5, "disagree": 0, "too_close_to_tell": 1}, "mean_difference": 0.0225, "mean_absolute_difference_as_percent_of_the_mean_size": 4.7, "mean_absolute_difference_in_changes_between_members_as_percent_of_their_mean_size": 12.1}}}, {"quantity": "the lowest energy of reaction, in eV", "methods_and_checks": ["Plane-wave PAW DFT in VASP 6.6.1, at Γ, in periodic amorphous cells with no surface, which a learned potential quenched or annealed and DFT relaxed. The learned potential PET-MAD searched the bonds, and r²SCAN+rVV10 repeated a few. The other methods are single points at its structures. A molecule H–Y splits across a bond M–X, to give M–Y and X–H. It reacts, with no second one to help it, and energies have no zero-point term. A top is a path's highest saddle, and its barrier counts from the lowest minimum found before it, inside the film. A lowest value is among the few bonds that DFT repeated, and a typical one is a mean over about three near the potential's median. Energies over the free gas include the strain of making room in a cell of fixed volume, which a surface would spare, and which can outweigh the bonds' own energies in a dense film or for a large molecule. At a metal, Y usually ends among several cations, of which M is only one and needn't be the nearest, so a film's different bonds can give much the same products. In a silicate X may have no second Si, so that the reaction there cuts no bridge between two Si. These reactions missed our thin check against measurements: the lowest energies of reaction were about 1.1 eV (530%) too low, the measured ones lay between our lowest and typical ones, and one of three orders was wrong. In small molecules all four functionals put such tops about 0.2 eV (15%) under CCSD(T)'s, so their agreement doesn't bound the error. A typical value is also unsure by about 0.2 eV (11 to 27%), from the choice of bonds. In films with a metal, a harder search moved values by up to 0.4 eV (about half their size), and a large molecule's typical ones by far more."], "members": [{"member": "amorphous HfAl₂O₅", "r²SCAN+rVV10": -0.54, "r²SCAN": -0.2, "rev-vdW-DF2": -0.24, "PBE0-D3(BJ)": -0.58}, {"member": "amorphous HfO₂", "note": "M and X stay bonded.", "r²SCAN+rVV10": -0.46, "r²SCAN": -0.1, "rev-vdW-DF2": -0.18, "PBE0-D3(BJ)": -0.54}, {"member": "amorphous HfSiO₄", "note": "M and X stay bonded.", "r²SCAN+rVV10": -1.11, "r²SCAN": -0.8, "rev-vdW-DF2": -0.84, "PBE0-D3(BJ)": -1.1}, {"member": "amorphous Hf₂Si₂O₅N₂", "note": "M and X stay bonded.", "r²SCAN+rVV10": -1.62, "r²SCAN": -1.25, "rev-vdW-DF2": -1.41, "PBE0-D3(BJ)": -1.55}, {"member": "amorphous La₂Hf₂O₇", "note": "None is given, as at a bond that DFT didn't try or didn't finish the potential puts the products 0.6 eV or more under DFT's lowest."}], "agreement": {"margin": 0.1, "all methods": {"on_each_member's_sign": {"agree": 3, "disagree": 0, "too_close_to_tell": 1}, "on_each_pair's_order": {"agree": 5, "disagree": 0, "too_close_to_tell": 1}}, "r²SCAN against r²SCAN+rVV10": {"on_each_member's_sign": {"agree": 3, "disagree": 0, "too_close_to_tell": 1}, "on_each_pair's_order": {"agree": 5, "disagree": 0, "too_close_to_tell": 1}, "mean_difference": 0.345, "mean_absolute_difference_as_percent_of_the_mean_size": 37.0, "mean_absolute_difference_in_changes_between_members_as_percent_of_their_mean_size": 4.9}, "rev-vdW-DF2 against r²SCAN+rVV10": {"on_each_member's_sign": {"agree": 4, "disagree": 0}, "on_each_pair's_order": {"agree": 5, "disagree": 0, "too_close_to_tell": 1}, "mean_difference": 0.265, "mean_absolute_difference_as_percent_of_the_mean_size": 28.4, "mean_absolute_difference_in_changes_between_members_as_percent_of_their_mean_size": 6.9}, "PBE0-D3(BJ) against r²SCAN+rVV10": {"on_each_member's_sign": {"agree": 4, "disagree": 0}, "on_each_pair's_order": {"agree": 5, "disagree": 0, "too_close_to_tell": 1}, "mean_difference": -0.01, "mean_absolute_difference_as_percent_of_the_mean_size": 5.4, "mean_absolute_difference_in_changes_between_members_as_percent_of_their_mean_size": 12.3}}}, {"quantity": "a typical top over the free gas, in eV", "methods_and_checks": ["Plane-wave PAW DFT in VASP 6.6.1, at Γ, in periodic amorphous cells with no surface, which a learned potential quenched or annealed and DFT relaxed. The learned potential PET-MAD searched the bonds, and r²SCAN+rVV10 repeated a few. The other methods are single points at its structures. A molecule H–Y splits across a bond M–X, to give M–Y and X–H. It reacts, with no second one to help it, and energies have no zero-point term. A top is a path's highest saddle, and its barrier counts from the lowest minimum found before it, inside the film. A lowest value is among the few bonds that DFT repeated, and a typical one is a mean over about three near the potential's median. Energies over the free gas include the strain of making room in a cell of fixed volume, which a surface would spare, and which can outweigh the bonds' own energies in a dense film or for a large molecule. At a metal, Y usually ends among several cations, of which M is only one and needn't be the nearest, so a film's different bonds can give much the same products. In a silicate X may have no second Si, so that the reaction there cuts no bridge between two Si. These reactions missed our thin check against measurements: the lowest energies of reaction were about 1.1 eV (530%) too low, the measured ones lay between our lowest and typical ones, and one of three orders was wrong. In small molecules all four functionals put such tops about 0.2 eV (15%) under CCSD(T)'s, so their agreement doesn't bound the error. A typical value is also unsure by about 0.2 eV (11 to 27%), from the choice of bonds. In films with a metal, a harder search moved values by up to 0.4 eV (about half their size), and a large molecule's typical ones by far more."], "members": [{"member": "amorphous HfAl₂O₅", "note": "It's over 2 bonds. Of the 3 typical bonds studied, the molecule splits at another bond first at 1. M and X stay bonded at 2 of them.", "r²SCAN+rVV10": 2.41, "r²SCAN": 2.74, "rev-vdW-DF2": 2.64, "PBE0-D3(BJ)": 2.28}, {"member": "amorphous HfO₂", "note": "It's over 3 bonds. M and X stay bonded at 3 of them.", "r²SCAN+rVV10": 2.53, "r²SCAN": 2.91, "rev-vdW-DF2": 2.62, "PBE0-D3(BJ)": 2.6}, {"member": "amorphous HfSiO₄", "note": "It's over 3 bonds. M and X stay bonded at 3 of them.", "r²SCAN+rVV10": 1.33, "r²SCAN": 1.66, "rev-vdW-DF2": 1.45, "PBE0-D3(BJ)": 1.38}, {"member": "amorphous Hf₂Si₂O₅N₂", "note": "It's over 3 bonds. M and X stay bonded at 3 of them.", "r²SCAN+rVV10": 1.73, "r²SCAN": 2.06, "rev-vdW-DF2": 1.9, "PBE0-D3(BJ)": 1.71}, {"member": "amorphous La₂Hf₂O₇", "note": "It's over 1 bond. M and X stay bonded.", "r²SCAN+rVV10": 2.18, "r²SCAN": 2.53, "rev-vdW-DF2": 2.29, "PBE0-D3(BJ)": 2.15}], "agreement": {"margin": 0.1, "all methods": {"on_each_member's_sign": {"agree": 5, "disagree": 0}, "on_each_pair's_order": {"agree": 9, "disagree": 0, "too_close_to_tell": 1}}, "r²SCAN against r²SCAN+rVV10": {"on_each_member's_sign": {"agree": 5, "disagree": 0}, "on_each_pair's_order": {"agree": 10, "disagree": 0}, "mean_difference": 0.344, "mean_absolute_difference_as_percent_of_the_mean_size": 16.9, "mean_absolute_difference_in_changes_between_members_as_percent_of_their_mean_size": 3.9}, "rev-vdW-DF2 against r²SCAN+rVV10": {"on_each_member's_sign": {"agree": 5, "disagree": 0}, "on_each_pair's_order": {"agree": 9, "disagree": 0, "too_close_to_tell": 1}, "mean_difference": 0.144, "mean_absolute_difference_as_percent_of_the_mean_size": 7.1, "mean_absolute_difference_in_changes_between_members_as_percent_of_their_mean_size": 11.0}, "PBE0-D3(BJ) against r²SCAN+rVV10": {"on_each_member's_sign": {"agree": 5, "disagree": 0}, "on_each_pair's_order": {"agree": 10, "disagree": 0}, "mean_difference": -0.012, "mean_absolute_difference_as_percent_of_the_mean_size": 2.9, "mean_absolute_difference_in_changes_between_members_as_percent_of_their_mean_size": 15.6}}}, {"quantity": "a typical energy of reaction, in eV", "methods_and_checks": ["Plane-wave PAW DFT in VASP 6.6.1, at Γ, in periodic amorphous cells with no surface, which a learned potential quenched or annealed and DFT relaxed. The learned potential PET-MAD searched the bonds, and r²SCAN+rVV10 repeated a few. The other methods are single points at its structures. A molecule H–Y splits across a bond M–X, to give M–Y and X–H. It reacts, with no second one to help it, and energies have no zero-point term. A top is a path's highest saddle, and its barrier counts from the lowest minimum found before it, inside the film. A lowest value is among the few bonds that DFT repeated, and a typical one is a mean over about three near the potential's median. Energies over the free gas include the strain of making room in a cell of fixed volume, which a surface would spare, and which can outweigh the bonds' own energies in a dense film or for a large molecule. At a metal, Y usually ends among several cations, of which M is only one and needn't be the nearest, so a film's different bonds can give much the same products. In a silicate X may have no second Si, so that the reaction there cuts no bridge between two Si. These reactions missed our thin check against measurements: the lowest energies of reaction were about 1.1 eV (530%) too low, the measured ones lay between our lowest and typical ones, and one of three orders was wrong. In small molecules all four functionals put such tops about 0.2 eV (15%) under CCSD(T)'s, so their agreement doesn't bound the error. A typical value is also unsure by about 0.2 eV (11 to 27%), from the choice of bonds. In films with a metal, a harder search moved values by up to 0.4 eV (about half their size), and a large molecule's typical ones by far more."], "members": [{"member": "amorphous HfAl₂O₅", "note": "It's over 3 bonds. M and X stay bonded at 3 of them.", "r²SCAN+rVV10": 1.74, "r²SCAN": 2.08, "rev-vdW-DF2": 1.97, "PBE0-D3(BJ)": 1.64}, {"member": "amorphous HfO₂", "note": "It's over 3 bonds. M and X stay bonded at 3 of them.", "r²SCAN+rVV10": 1.55, "r²SCAN": 1.93, "rev-vdW-DF2": 1.68, "PBE0-D3(BJ)": 1.58}, {"member": "amorphous HfSiO₄", "note": "It's over 3 bonds. M and X stay bonded at 3 of them.", "r²SCAN+rVV10": 0.76, "r²SCAN": 1.09, "rev-vdW-DF2": 0.95, "PBE0-D3(BJ)": 0.78}, {"member": "amorphous Hf₂Si₂O₅N₂", "note": "It's over 3 bonds. M and X stay bonded at 3 of them.", "r²SCAN+rVV10": 1.1, "r²SCAN": 1.44, "rev-vdW-DF2": 1.27, "PBE0-D3(BJ)": 1.07}, {"member": "amorphous La₂Hf₂O₇", "note": "It's over 1 bond. M and X stay bonded.", "r²SCAN+rVV10": 1.77, "r²SCAN": 2.11, "rev-vdW-DF2": 1.91, "PBE0-D3(BJ)": 1.67}], "agreement": {"margin": 0.1, "all methods": {"on_each_member's_sign": {"agree": 5, "disagree": 0}, "on_each_pair's_order": {"agree": 7, "disagree": 0, "too_close_to_tell": 3}}, "r²SCAN against r²SCAN+rVV10": {"on_each_member's_sign": {"agree": 5, "disagree": 0}, "on_each_pair's_order": {"agree": 9, "disagree": 0, "too_close_to_tell": 1}, "mean_difference": 0.346, "mean_absolute_difference_as_percent_of_the_mean_size": 25.0, "mean_absolute_difference_in_changes_between_members_as_percent_of_their_mean_size": 3.8}, "rev-vdW-DF2 against r²SCAN+rVV10": {"on_each_member's_sign": {"agree": 5, "disagree": 0}, "on_each_pair's_order": {"agree": 9, "disagree": 0, "too_close_to_tell": 1}, "mean_difference": 0.172, "mean_absolute_difference_as_percent_of_the_mean_size": 12.4, "mean_absolute_difference_in_changes_between_members_as_percent_of_their_mean_size": 9.4}, "PBE0-D3(BJ) against r²SCAN+rVV10": {"on_each_member's_sign": {"agree": 5, "disagree": 0}, "on_each_pair's_order": {"agree": 7, "disagree": 0, "too_close_to_tell": 3}, "mean_difference": -0.036, "mean_absolute_difference_as_percent_of_the_mean_size": 4.0, "mean_absolute_difference_in_changes_between_members_as_percent_of_their_mean_size": 14.3}}}]}